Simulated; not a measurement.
{"formula": "Ba2CdBiSb", "space_group": "Cmc2_1", "property": "electric field gradients and quadrupole couplings", "method": {"name": "r²SCAN+rVV10", "program": "dft", "known_error": "In our tests on 74 crystals, 83 quadrupole couplings of various elements lay typically 10% from the measured ones, and within 25% four times in five, though small ones can be far off."}, "notes": ["The gradients are for atoms at rest. Vzz is the tensor's principal value of largest size. A coupling is the size of eQVzz/h, for the isotope's tabulated quadrupole moment Q (Stone, IAEA, INDC(NDS)-0833, 2021, and for Bi arXiv:2503.19488). A site's number counts its element's sites in the structure's order. The gradients are calculated with harder PAW data than usual, which can change the gradients at elements other than Bi by about a tenth.", "Spin–orbit coupling is left out, which can move the gradients at and beside Bi and Sb. In our tests it moved some heavy elements' by next to nothing, and Bi's in Bi₂Se₃ by over half.", "The remaining notes are on the crystal's structure and ground state.", "The ground state's two gaps alone don't show whether spin–orbit coupling has inverted the bands.", "Without spin–orbit coupling, the gap in r²SCAN+rVV10 of a compound of Pb, Bi or Po can be far wider than the real one, as it is in PbTe and Bi₂Te₃.", "With spin–orbit coupling a gap in r²SCAN+rVV10 is usually too narrow, unless the bands are inverted, so it needn't be nearer the real one than the gap without."], "caution": "Some of these results are doubtful; see the notes after them.", "structure": {"cell": {"a": 4.944, "b": 18.374, "c": 8.495}, "sites": [["Ba", "4a", 0, 0.0305, 0], ["Ba", "4a", 0, 0.2097, 0.3379], ["Cd", "4a", 0, 0.4086, 0.154], ["Bi", "4a", 0, 0.4325, 0.7905], ["Sb", "4a", 0, 0.1676, 0.7332]], "relaxed_in": "r²SCAN+rVV10", "starting_structure": "a calculated one from the Open Quantum Materials Database"}, "values": {"sites": {"Ba1": {"Vzz_1e21_V_per_m2": 3.58, "asymmetry": 0.4, "isotope": "137Ba", "quadrupole_coupling_size_MHz": 20.4, "highest_NQR_line_MHz": 10.5}, "Ba2": {"Vzz_1e21_V_per_m2": 6.41, "asymmetry": 0.32, "isotope": "137Ba", "quadrupole_coupling_size_MHz": 36.6, "highest_NQR_line_MHz": 18.6}, "Cd": {"Vzz_1e21_V_per_m2": -4.66, "asymmetry": 0.64}, "Bi": {"Vzz_1e21_V_per_m2": -49.3, "asymmetry": 0.81, "Vzz_axis": "along a", "isotope": "209Bi", "quadrupole_coupling_size_MHz": 503, "highest_NQR_line_MHz": 79.3}, "Sb": {"Vzz_1e21_V_per_m2": -19.9, "asymmetry": 0.68, "isotope": "121Sb", "quadrupole_coupling_size_MHz": 261, "highest_NQR_line_MHz": 72.8}}}, "ground_state": {"method": "r²SCAN+rVV10", "program": "dft", "energy_above_hull_meV_per_atom": 0, "magnetic_order": "none"}, "notes_on_the_results": {"notes": ["By Löwdin's projections, Bi's p orbital along the axis of Vzz holds 1.39 electrons, and the two across it 1.31 each on average. These counts move charge from anions to cations, so they compare only between sites with like neighbours, and to about 0.03 electron. In our tests an imbalance of under 0.2 electron followed the gradient poorly.", "Where the asymmetry is near 1, Vzz's sign and axis say little."]}, "run_times": {"this_property": ["r²SCAN+rVV10 single point with electric field gradients (10 atoms, 144 k-points, 800 eV cutoff): 7.2 min on 4 vCPUs (Intel Xeon).", "r²SCAN+rVV10 single point (10 atoms, 144 k-points): 2.5 min on 4 vCPUs (Intel Xeon).", "Together these used 39 vCPU-minutes."]}}